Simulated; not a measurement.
{"step": "CH3CH(CH3)NC(CH3)(O)NCH(CH3)CH3* → CH3CH(CH3)NC(CH3)O* + CH3CH(CH3)N*", "face": "Cu(111)", "about": "Part of a network of reactions for the thermal atomic layer deposition of Cu on itself. The slab was cut from the crystal at rev-vdW-DF2's lattice (a = 3.608 Å), and is 6.2 Å thick, with its lowest 50% of atoms held. In rev-vdW-DF2's tests of this slab with Cl, CO and an adatom, a finer k-mesh than the energies' moved an energy of adsorption by up to 0.02 eV (1.4%), a wider cell (where the site was the same) by 0.03 eV (2.2%), and more held layers by 0.04 eV (3.0%), where the percentages are of those energies' mean size.", "method": "Plane-wave PAW DFT in our DFT code. rev-vdW-DF2 made the structures and vibrations, from starts that learned potentials proposed, and r²SCAN+rVV10, optB88-vdW and RPBE are single points on those structures. optB88-vdW is close kin to rev-vdW-DF2, so their agreement shows little, and RPBE has no dispersion, so it binds large fragments too weakly. A star marks what is adsorbed. Each fragment is alone in its cell on a clean face, where a film that grows is crowded and rough. Energies are electronic, with no zero-point energy unless they say so. The slab is Cu100, with its lowest 50 atoms held, in a cell of 1.41 nm² by 25 Å, with a dipole correction. Its k-mesh is 2×2 shifted for structures and 3×3 shifted for energies, which are extrapolated from a Gaussian smearing of 0.2 eV. Each energy had a search for lower electronic states. rev-vdW-DF2's also tested for a magnet, and the other methods have spin only where it found one. Wavenumbers are with the slab held still, so by the reduced mass the stretch of a bond to one of its atoms is too low, by up to about half where that atom is much the lighter. Reactants and products are each at their lowest found, and apart, from runs that aren't among those timed here. Atoms count as bonded within 1.22 times the sum of their covalent radii plus 0.1 Å, and hollows of different stacking aren't told apart.", "search": "The learned potential PET-MAD began 18 scans and 40 guesses with the bonds half made, and refined the lowest, which it also tried at 24 other places. Another learned potential climbed from 32 copies of the lowest tops. DFT tried 4 of the lowest paths, and a lower one may exist. Moves between sites and conformers are taken to be faster than the step. One calculator jumped between all these structures, which is the likely cause of any warning on its trajectory's energy.", "known_errors": ["Against 15 barriers of small molecules on Ru, Rh, Ir and NiAl, derived from measurements (three are those of functionals that match molecular beams, one of them RPBE), the mean absolute error was 0.41 eV (46% of the mean size) in rev-vdW-DF2, 0.50 (55%) in r²SCAN+rVV10, 0.35 (39%) in optB88-vdW and 0.16 (18%) in RPBE. On average rev-vdW-DF2 put the 7 from the gas 0.56 eV (77%) too low, the 5 splittings on the surface 0.29 eV (31%) too low and the 3 recombinations 0.28 eV (22%) too high. In rev-vdW-DF2, 29 differences between them of over 0.2 eV (0.87 on average) were 58% off, and 86% had the right sign. So rev-vdW-DF2 missed our pass mark (0.2 eV and 25%, with differences under 50% off and 85% right in sign). RPBE met it. Trends between faces are barely tested. No measured case had a halogen, a precursor or a large ligand, or was on Mo or a silicide.", "A random 162 steps were searched again on PET-MAD alone, about three times as hard and from another seed. In rev-vdW-DF2 its top was over 0.1 eV lower (about 14% of a typical barrier) in 24, and that much higher in 11. Only 10 of the lower ones were converged saddles that lead to the products, and those were at most 0.5 eV lower.", "As a test of the program alone, VASP made r²SCAN+rVV10 single points on the same structures for 1099 steps of smaller fragments without spin. Its barriers differed from our DFT code's by a mean 0.004 eV (0.6% of their mean size), and by at most 0.03."], "outcome": "The top is a saddle that was converged on DFT's forces, with a negative curvature along its mode. DFT relaxations from its two sides gave the structures before and after it. Those could stop at 0.05 eV/Å, so either may be a shelf and no true minimum.", "top_above_the_reactants_eV": {"rev-vdW-DF2": 0.22, "r²SCAN+rVV10": 0.22, "optB88-vdW": 0.22, "RPBE": 0.26, "range": "0.04 eV, 17% of their mean size (0.00 eV without RPBE)"}, "reaction_energy_eV": {"rev-vdW-DF2": -1.89, "r²SCAN+rVV10": -2.03, "optB88-vdW": -1.9, "RPBE": -2.3, "range": "0.41 eV, 20% of their mean size (0.14 eV without RPBE)", "signs": "agree"}, "rates": {"about": "By transition-state theory, at kT/h over the highest in free energy of the top and the two sides, with no tunnelling, diffusion or count of equivalent paths. Where two fragments meet, a constant is per site, and is to be multiplied by both coverages. The adsorbate's atoms vibrate harmonically on a rigid slab, with imaginary modes and those under 50 cm⁻¹ raised to that, which understates the entropy of what is loosely bound.", "°C": [200, 300, 400], "forward": {"rev-vdW-DF2_zero_point_change_to_the_top_eV": -0.03, "rev-vdW-DF2_prefactor_over_the_top_at_300_°C_per_s": "6.1e+12", "log10_rate_constant_per_s": {"rev-vdW-DF2": [10.7, 11.1, 11.4], "r²SCAN+rVV10": [10.8, 11.1, 11.4], "optB88-vdW": [10.7, 11.1, 11.4], "RPBE": [10.4, 10.8, 11.2], "range": [0.4, 0.3, 0.2], "range_without_RPBE": [0.1, 0.0, 0.0]}}, "backward": {"rev-vdW-DF2_zero_point_change_to_the_top_eV": -0.03, "rev-vdW-DF2_prefactor_over_the_top_at_300_°C_per_s": "1.2e+11", "log10_rate_constant_per_s": {"rev-vdW-DF2": [-11.1, -7.3, -4.5], "r²SCAN+rVV10": [-12.5, -8.4, -5.5], "optB88-vdW": [-11.1, -7.3, -4.6], "RPBE": [-15.8, -11.1, -7.8], "range": [4.7, 3.8, 3.3], "range_without_RPBE": [1.4, 1.1, 1.0]}}}, "in_rev-vdW-DF2": {"apart": {"CH3CH(CH3)NC(CH3)(O)NCH(CH3)CH3*": "N to 1 Cu (×2); O to 2 Cu", "CH3CH(CH3)N*": "N to 3 Cu", "CH3CH(CH3)NC(CH3)O*": "O to 2 Cu; N to 1 Cu"}, "along_the_path": {"before": {"eV_against_the_top_on_the_structures_mesh": -0.22, "parting_N11–C12_Å": 1.5, "bonded": "N to 1 Cu (×2); O to 2 Cu"}, "top": {"eV_against_the_top_on_the_structures_mesh": 0.0, "parting_N11–C12_Å": 1.91, "bonded": "N to 2 Cu; O to 2 Cu; N to 1 Cu"}, "after": {"eV_against_the_top_on_the_structures_mesh": -2.11, "parting_N11–C12_Å": 3.85, "bonded": "N to 3 Cu; O to 1 Cu; N to 1 Cu"}}, "at_the_top": {"bonds_to_the_slab_Å": {"N11–Cu(s)": [1.96, 2.12], "O17–Cu(s)": [1.96, 2.03], "N18–Cu(s)": [1.94]}, "own_bonds_Å": {"C1–C5": 1.53, "C5–C7": 1.54, "C5–N11": 1.47, "C12–C13": 1.52, "C12–O17": 1.38, "C12–N18": 1.36, "N18–C19": 1.47, "C19–C21": 1.53, "C19–C25": 1.53}, "bader_charge_e": -1.21, "bader_charges_e": {"C1": 0.01, "C5": 0.34, "C7": 0.01, "N11": -0.89, "C12": 1.08, "C13": 0.03, "O17": -1.09, "N18": -1.05, "C19": 0.36, "C21": 0.02, "C25": 0.02}, "work_function_eV": {"clean": 5.04, "with_it": 4.29}, "d_band_centre_of_the_bonded_atoms_when_clean_eV": -2.45, "largest_move_of_a_slab_atom_Å": 0.29, "wavenumbers_cm-1": "363i 53 66 79 94 104 120 137 159 186 209 222 231 241 257 274 276 303 328 332 359 392 423 434 484 499 523 576 642 766 805 843 887 889 904 912 918 928 990 994 1061 1089 1100 1110 1122 1135 1161 1246 1253 1267 1293 1323 1337 1342 1347 1354 1361 1400 1410 1416 1418 1426 1429 1430 1439 1447 1454 2721 2828 2864 2903 2915 2941 2951 2965 2968 2984 3002 3005 3008 3011 3026 3036 3068", "structure_Å": "C1 0.00 0.00 2.94; H2 1.05 0.28 2.80; H3 -0.36 0.42 3.90; H4 -0.60 0.48 2.14; C5 -0.18 -1.52 2.92; H6 0.35 -1.88 3.83; C7 -1.66 -1.88 3.11; H8 -2.26 -1.42 2.30; H9 -2.05 -1.51 4.07; H10 -1.82 -2.97 3.05; N11 0.47 -2.22 1.81; C12 1.26 -3.88 2.33; C13 0.94 -4.14 3.78; H14 1.45 -3.48 4.49; H15 -0.14 -4.09 3.94; H16 1.25 -5.17 3.99; O17 0.47 -4.69 1.55; N18 2.56 -3.79 1.90; C19 3.68 -3.38 2.75; H20 4.54 -3.31 2.05; C21 3.54 -1.97 3.36; H22 4.49 -1.67 3.82; H23 3.30 -1.24 2.57; H24 2.76 -1.92 4.12; C25 4.11 -4.43 3.78; H26 4.16 -5.42 3.30; H27 5.11 -4.18 4.16; H28 3.43 -4.49 4.64; Cu(s) -0.35 -3.38 0.24; Cu(s) 1.10 -1.27 0.21; Cu(s) 1.08 -5.74 0.01; Cu(s) 2.53 -3.47 -0.01"}}, "notes": ["Whatever has over nine atoms other than H is in a wider cell than the rest. Each energy is taken against its own cell's clean slab."], "run_times": ["a search for a fragment's poses with the learned potential PET-MAD (128 atoms): 1,602 s on 16 vCPUs (Intel Xeon).", "a search for a step's saddles with the learned potential PET-MAD (128 atoms): 1,567 s on 16 vCPUs (Intel Xeon).", "rev-vdW-DF2 search for a saddle and its ends in our DFT code, with the learned potential PET-MAD choosing the steps, 2 runs (128 atoms): 1,819 to 3,445 s each on 16 vCPUs (AMD EPYC, Intel Xeon).", "rev-vdW-DF2 relaxation of a slab in our DFT code (100 atoms): 52 s on 16 vCPUs (AMD EPYC).", "rev-vdW-DF2 single point on a slab in our DFT code, with a search for lower electronic states, 3 runs (100 to 128 atoms): 39 to 1,724 s each on 16 vCPUs (AMD EPYC, Intel Xeon).", "r²SCAN+rVV10 single point on a slab in our DFT code, with a search for lower electronic states, 2 runs (100 to 128 atoms): 264 to 381 s each on 16 vCPUs (AMD EPYC, Intel Xeon).", "optB88-vdW single point on a slab in our DFT code, with a search for lower electronic states, 2 runs (100 to 128 atoms): 130 to 194 s each on 16 vCPUs (AMD EPYC, Intel Xeon).", "RPBE single point on a slab in our DFT code, with a search for lower electronic states, 2 runs (100 to 128 atoms): 90 to 118 s each on 16 vCPUs (AMD EPYC, Intel Xeon).", "searches for saddles and their ends with a learned potential, and not DFT (128 atoms): 19 s on one shared H100.", "rev-vdW-DF2 force constants of an adsorbate by finite differences in our DFT code, 5 runs (128 atoms): 965 to 2,418 s each on 16 vCPUs (AMD EPYC, Intel Xeon)."]}